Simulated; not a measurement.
{"formula": "NaCdPO4", "space_group": "Pnma", "property": "lattice thermal conductivity", "of": {"temperature_K": 300}, "method": {"name": "the phonons' Boltzmann equation with three-phonon, four-phonon and isotope scattering, and wave-like tunnelling between branches, on forces from r²SCAN", "program": "The DFT code, phono3py 4.13 and FourPhonon 1.3, with our own scripts for the force constants", "known_error": "In our test of r²SCAN near 300 K on 44 crystals that are bonded in three dimensions, it lay typically 13% above single crystals' measured values and 50% above polycrystals', and one in ten was off by a factor of 2."}, "notes": ["The conductivity is a mean over directions, for the perfect lattice as it is at 0 K, whether or not that survives to this temperature.", "The force constants were fitted to the forces in 50 randomly displaced supercells, with Born charges found by perturbation theory with r²SCAN.", "The strongest bonds set the cubic forces' share, which says little of a loosely held atom.", "The carriers' medians are weighted by the heat that each mode carries, and that of the free path needn't be the product of the other two. These medians follow whichever modes still carry the heat, so more scattering can raise them.", "Branches are counted from the lowest at each wavevector.", "The phonons' mesh has 189 wavevectors, and a listed mode's share of the heat is that of all its equivalent wavevectors together. The modes nearest Γ also stand for the longer waves that the mesh misses, so their shares, and those of the lowest frequencies, depend on the mesh.", "Tunnelling between branches is in the conductivity, and is left out of the shares of the heat and of the medians.", "An element's sites are numbered in the order in which the structure lists them.", "Wavevectors q are in the reciprocal axes of the conventional cell.", "The remaining notes are on the crystal's structure and ground state.", "The gap in r²SCAN is typically 20 to 30% too narrow, by our tests."], "values": {"conductivity_W_per_m_K": 2.7, "conductivity_by_axis_W_per_m_K": {"a": 2.1, "b": 3.2, "c": 2.7}, "isotopically_pure_conductivity_W_per_m_K": 2.7, "conductivity_in_100_nm_grains_W_per_m_K": 2.1, "conductivity_by_axis_within_one_100_nm_grain_W_per_m_K": {"a": 1.6, "b": 2.5, "c": 2.1}, "frequency_below_which_heat_is_carried_in_100_nm_grains_cm-1": {"50%": 64, "90%": 176}, "percent_of_heat_by_the_lowest_three_branches_in_100_nm_grains": 60, "lattice_thermal_diffusivity_mm2_per_s": 1.1, "isochoric_heat_capacity_MJ_per_m3_K": 2.32, "heat_carriers": {"median_free_path_nm": 21, "median_speed_km_per_s": 2.5, "median_lifetime_ps": 6.5, "percent_of_heat_capacity_that_carries_half_the_heat": 0.81}, "frequency_below_which_heat_is_carried_cm-1": {"50%": 51, "90%": 147}, "percent_of_heat_by_frequency_cm-1": {"0 to 25": 6, "25 to 50": 41, "50 to 75": 24, "75 to 100": 11, "100 to 125": 5, "125 to 150": 3, "150 to 175": 2, "175 to 200": 1, "200 to 225": 1, "225 to 250": 1, "over 250": 4}, "percent_of_heat_by_branch": {"1": 27, "2": 23, "3": 18, "4": 4, "5": 5, "6": 2, "7 to 84": 21}, "modes_that_carry_the_most_heat": [{"branch": 3, "at": "q = (0, 1/7, 0)", "equivalent_wavevectors": 2, "frequency_cm-1": 42, "speed_km_per_s": 5.6, "lifetime_ps": 20, "percent_of_heat": 5.0}, {"branch": 3, "at": "q = (0, 0, 1/9)", "equivalent_wavevectors": 2, "frequency_cm-1": 42, "speed_km_per_s": 5.4, "lifetime_ps": 19, "percent_of_heat": 4.5}, {"branch": 1, "at": "q = (1/3, 0, 1/9)", "equivalent_wavevectors": 4, "frequency_cm-1": 35, "speed_km_per_s": 2.6, "lifetime_ps": 34, "percent_of_heat": 4.5}, {"branch": 2, "at": "q = (0, 1/7, 1/9)", "equivalent_wavevectors": 4, "frequency_cm-1": 32, "speed_km_per_s": 3.0, "lifetime_ps": 34, "percent_of_heat": 4.5}, {"branch": 2, "at": "q = (1/3, 1/7, 1/9)", "equivalent_wavevectors": 8, "frequency_cm-1": 44, "speed_km_per_s": 2.8, "lifetime_ps": 11, "percent_of_heat": 2.7}, {"branch": 1, "at": "q = (1/3, 1/7, 0)", "equivalent_wavevectors": 4, "frequency_cm-1": 33, "speed_km_per_s": 2.5, "lifetime_ps": 21, "percent_of_heat": 2.6}, {"branch": 1, "at": "q = (0, 1/7, 0)", "equivalent_wavevectors": 2, "frequency_cm-1": 21, "speed_km_per_s": 2.8, "lifetime_ps": 38, "percent_of_heat": 2.5}, {"branch": 1, "at": "q = (1/3, 1/7, 1/9)", "equivalent_wavevectors": 8, "frequency_cm-1": 38, "speed_km_per_s": 2.5, "lifetime_ps": 12, "percent_of_heat": 2.4}], "heat_capacity_weighted_anharmonic_linewidth_percent_of_frequency": 3.5, "cubic_forces_at_classical_thermal_displacements_percent_of_harmonic": 14, "four_phonon_percent_of_heat_carrying_phonons_scattering": 9, "tunnelling_percent_of_conductivity": 13}, "structure": {"cell": {"a": 10.859, "b": 6.512, "c": 5.042}, "sites": [["Na", "4a", 0, 0, 0], ["Cd", "4c", 0.2149, 0.25, 0.4824], ["P", "4c", 0.3975, 0.25, 0.9302], ["O", "4c", 0.0306, 0.25, 0.677], ["O", "4c", 0.3946, 0.25, 0.2339], ["O", "8d", 0.1698, 0.5615, 0.3064]], "relaxed_in": "r²SCAN", "starting_structure": "a measured one from the Crystallography Open Database"}, "ground_state": {"method": "r²SCAN", "program": "dft", "energy_above_hull_meV_per_atom": 0, "magnetic_order": "none"}, "notes_on_the_results": {"notes": ["The conductivity would be 10% higher without four-phonon scattering, and unchanged in the relaxation-time approximation.", "Our own correction for the longest sound waves, which phono3py's mesh samples poorly, gives 14% of the conductivity.", "The grains' walls are taken to scatter every phonon. The conductivity in grains includes 0.35 W/(m K) of tunnelling, which was calculated again with the walls' scattering added to the modes' widths. The values by axis within one grain include tunnelling.", "Tunnelling isn't calculated again for the mean values without four-phonon scattering and with one isotope of each element, but is held at 0.35 W/(m K).", "By the fitted force constants, the lowest optical mode at Γ is 68 cm⁻¹, moving the atoms mostly along b, with 37% of its kinetic energy on Cd, 33% on Na and 21% on O (11% on O1); and the lowest mode of the waves that double the cell, at q = (1/2, 0, 0), is 42 cm⁻¹, moving the atoms mostly along b, with 53% of its kinetic energy on Cd, 25% on O (13% on O3), 12% on P and 10% on Na. A mode can be low because its atoms are heavy, so these shares needn't show which atom is held most loosely.", "A separate calculation of its harmonic spectrum, by frozen waves, found no imaginary mode at its own wavevectors.", "The remaining notes are on the crystal's structure and ground state.", "The crystal's relaxation began in space group Pna2_1 with 28 atoms in the primitive cell, and ended within 0.03 Å of the higher symmetry of space group Pnma."]}, "run_times": {"this_property": ["Drawing of randomly displaced supercells: 2 s on 4 vCPUs (AMD EPYC).", "r²SCAN single point, 48 runs: from 8 s (84 atoms, 3 k-points) to 47 s (112 atoms, 4 k-points) on 16 vCPUs (AMD EPYC), summing to 14 min.", "r²SCAN single point, 6 runs: from 19 s (84 atoms, 2 k-points) to 22 s (112 atoms, 1 k-point) on 4 vCPUs, summing to 2.1 min.", "r²SCAN DFPT permittivity and Born charges with their ground state (28 atoms, 36 k-points, further k-points of its own for the field's response): 31 s on 16 vCPUs (AMD EPYC).", "phono3py and FourPhonon, phonon Boltzmann transport with three-phonon scattering and randomly sampled four-phonon processes, after a fit of force constants to given forces (28 atoms, 189 three-phonon q-points): 6.9 min on 16 vCPUs (AMD EPYC).", "Together these used 5.8 vCPU-hours."]}}